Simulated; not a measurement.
{"formula": "SrGdFe4C4", "space_group": "P4/mmm", "property": "relaxed structure and formation energy", "method": {"name": "r²SCAN", "program": "dft", "known_error": "On magnetic metals in our tests, it missed measured formation enthalpies by 0.08 eV per atom and volumes by 2% on average. Its competing phases and elements may have used any of our builds. Put on one zero, their energies agreed within 0.13 meV per atom in nine of ten, but about one magnetic run in fifty ended in another state."}, "notes": ["A learned potential took the relaxation's first steps, and DFT finished it. No distortion of lower symmetry was looked for, except any that an order of spins or orbitals brings, so the crystal may be unstable against one.", "The hull is built from a list of measured and predicted phases of these elements, in the same method. Most of those were relaxed by a learned potential and then loosely by DFT, which in a few left the potential's cell as it was.", "In our tests the cohesive energies of 22 transition metals missed by 0.4 eV per atom on average, and a compound carries its elements' errors in proportion.", "The states at the Fermi level are averaged over about 0.1 eV.", "A label such as C1 counts that element's sites, in the structure's order.", "Our list of phases has no other structure of this formula, so none was compared.", "r²SCAN puts the magnetic metals Cr, Fe and Co too low in energy beside many of their compounds, so one that has been made can seem unstable, most of all where that element is among its competing phases. In our tests, the formation energies of CoSb, Co₂P, Zr₂Co, HfCo₂, FeGe, FeSi and Cr₃Si lay about 0.1 to 0.2 eV per atom above measured ones, but those of Pt's alloys with Cr or Fe (CrPt₃, FePt, FePt₃ and Fe₃Pt) lay about as far below.", "r²SCAN can give a metal moments that are too large, or that the real one lacks, and can choose the wrong order."], "caution": "Some of these results are doubtful; see the notes after them.", "structure": {"cell": {"a": 3.469, "c": 10.08}, "sites": [["Sr", "1a", 0, 0, 0], ["Gd", "1d", 0.5, 0.5, 0.5], ["Fe", "4i", 0, 0.5, 0.2627], ["C", "2g", 0, 0, 0.3441], ["C", "2h", 0.5, 0.5, 0.1826]], "relaxed_in": "r²SCAN", "before_relaxation": {"source": "a calculated one, made by putting other elements into a structure from the Materials Project or the Crystallography Open Database and relaxing it with the learned potential PET-OMat", "space_group": "P4/mmm", "cell": {"a": 3.474, "c": 10.104}, "sites": [["Sr", "1a", 0, 0, 0], ["Gd", "1d", 0.5, 0.5, 0.5], ["Fe", "4i", 0, 0.5, 0.2618], ["C", "2g", 0, 0, 0.3436], ["C", "2h", 0.5, 0.5, 0.1817]]}}, "values": {"formation_energy_eV_per_atom": 0.004, "energy_above_hull_meV_per_atom": 151, "cohesive_energy_eV_per_atom": 5.49, "band_gap_eV": 0.0, "states_at_fermi_level_per_eV_per_atom": 0.44, "unenhanced_sommerfeld_coefficient_mJ_per_K2_per_mol_of_atoms": 1.04, "density_g_per_cm3": 7.07, "volume_Å3_per_atom": 12.13, "magnetic_order": "ferrimagnetic", "kind_of_order_is_decided_in_this_method": false, "net_moment_μB_per_formula_unit": 6.79, "dimensions_of_bonding": 3, "is_polar": false, "nearest_neighbours_Å": {"Fe–C": 1.91, "Gd–C": 2.91, "Sr–C": 3.07}, "neighbours": {"Sr": "8 C at 3.07 Å and 8 Fe at 3.17 Å [SrC₈ cube; 2 more C at 3.47 Å]", "Gd": "10 C (8 at 2.91 and 2 at 3.20 Å), 8 Fe at 2.95 Å and 4 Gd at 3.47 Å", "Fe": "4 C (2 at 1.91 and 2 at 1.92 Å), 4 Fe at 2.45 Å, 2 Gd at 2.95 Å and 2 Sr at 3.17 Å", "C1": "4 Fe at 1.92 Å and 4 Gd at 2.91 Å", "C2": "4 Fe at 1.91 Å and 4 Sr at 3.07 Å"}, "shortest_distances_of_other_pairs_Å": {"Sr–Sr": 3.47}, "lowest_mixture_of_other_formulas": [{"formula": "Fe", "share_of_atoms": 0.4}, {"formula": "GdC2", "space_group": "Immm", "share_of_atoms": 0.3, "formation_energy_eV_per_atom": -0.339, "structure_is_from": "our own calculations"}, {"formula": "Sr2C3", "space_group": "C2/m", "share_of_atoms": 0.222, "formation_energy_eV_per_atom": -0.172, "structure_is_from": "our own calculations"}, {"formula": "SrC6", "space_group": "P6_3/mmc", "share_of_atoms": 0.078, "formation_energy_eV_per_atom": -0.081, "structure_is_from": "the Materials Project"}], "energy_above_that_mixture_meV_per_atom": 151}, "notes_on_the_results": {"notes": ["Through its 8 C, Sr shares faces with 4 Sr, edges with 4 Sr and 8 Fe, and corners with 8 Gd and 16 Fe. Through its 10 C, Gd shares faces with 4 Gd and 8 Fe, edges with 4 Gd, and corners with 8 Sr and 16 Fe. Through its 4 C, Fe shares faces with 2 Gd, edges with 2 Sr and 4 Fe, and corners with 4 Sr, 4 Gd and 4 Fe (Fe–C–Fe 129 to 130°).", "The formation energy is relative to fcc Sr (ferromagnetic in r²SCAN, unlike the real metal; the moments lower that metal by about 8 meV per Sr atom), ferromagnetic hcp Gd, ferromagnetic bcc Fe and graphite.", "The magnetic order is undecided, since the lowest states are too close to rank with confidence."]}, "run_times": {"relaxation_and_ground_state": ["The learned potential PET-OMat, first guess at the structure, which DFT may not use (10 atoms): 9 s on 4 vCPUs (AMD EPYC).", "r²SCAN single point, 16 runs (10 atoms, spin-polarised): from 15 s (384 k-points, light settings) to 1.8 min (726 k-points) on 4 vCPUs (Intel Xeon), summing to 11 min.", "r²SCAN single point, 12 runs (spin-polarised): from 11 s (10 atoms, 784 k-points) to 48 s (20 atoms, 392 k-points) on 16 vCPUs (Intel Xeon), summing to 4.6 min.", "r²SCAN relaxation, 7 runs (spin-polarised): from 13 s (10 atoms, 324 k-points, 6 steps) to 49 s (20 atoms, 162 k-points, 5 steps) on 16 vCPUs (Intel Xeon), summing to 2.8 min.", "r²SCAN single point, 4 runs (10 atoms, spin-polarised): from 2.2 min (324 k-points, light settings) to 7.2 min (384 k-points, light settings) on 4 vCPUs (Intel Xeon), summing to 18 min.", "r²SCAN single point with band energies (10 atoms, 784 k-points, bands at 342 k-points, spin-polarised): 44 s on 16 vCPUs (Intel Xeon).", "Together these used 4.1 vCPU-hours."]}}